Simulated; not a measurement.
{"formula": "Co3NiGa4", "space_group": "P4/mmm", "property": "plasma frequency and Fermi velocity", "method": {"name": "r²SCAN", "program": "The DFT code and BoltzTraP2 26.3.1", "known_error": "In our tests on 28 metals, its plasma frequencies missed the measured ones by 13% in the median and were mostly too high, most of all in the magnets Fe and FeSn, at 1.7 and 2.6 times the measured."}, "notes": ["BoltzTraP2 interpolated the bands from 9248 irreducible k-points. The sums over the Fermi surface are at 300 K, without spin–orbit coupling, averaged over magnetic domains. The plasma frequency is Drude's, unscreened. All electrons are taken to have one mean free path λ, which isn't calculated. Correlations that make electrons heavier are left out.", "These are the figures of the magnetic order that is given, and can change much with that order.", "The remaining notes are on the crystal's structure and ground state.", "r²SCAN puts the magnetic metals Cr, Fe and Co too low in energy beside many of their compounds, so one that has been made can seem unstable, most of all where that element is among its competing phases.", "r²SCAN can give a metal moments that are too large, or that the real one lacks, and can choose the wrong order."], "caution": "The crystal's structure or ground state is in some doubt; see the notes after the results.", "structure": {"cell": {"a": 2.868, "c": 11.445}, "sites": [["Co", "1a", 0, 0, 0], ["Co", "2g", 0, 0, 0.2513], ["Ni", "1b", 0, 0, 0.5], ["Ga", "2h", 0.5, 0.5, 0.1245], ["Ga", "2h", 0.5, 0.5, 0.3735]], "relaxed_in": "r²SCAN", "starting_structure": "a calculated one from the Alexandria database"}, "values": {"plasma_frequency_eV": 4.14, "rms_fermi_velocity_1e5_m_per_s": 4.65, "resistivity_times_mean_free_path_1e-16_ohm_m2": 14.7, "lowest_plasma_frequency_eV": 4.11, "highest_plasma_frequency_eV": 4.16, "resistivity_times_mean_free_path_along_best_axis_1e-16_ohm_m2": 14.3, "resistivity_times_mean_free_path_along_worst_axis_1e-16_ohm_m2": 15.3}, "ground_state": {"method": "r²SCAN", "program": "dft", "energy_above_hull_meV_per_atom": 19, "magnetic_order": "antiferromagnetic"}, "notes_on_the_results": {"notes": ["The plasma frequency is 4.16 eV in the ab plane and 4.11 along c, with a root mean square of 4.14. On their own k-mesh, these sums have 0.36 states per eV and atom at the Fermi level.", "The resistivity times λ is 14.3 × 10⁻¹⁶ Ω m² in the ab plane and 15.3 along c, with a harmonic mean of 14.7.", "The remaining notes are on the crystal's structure and ground state.", "In its magnetic order, a distortion strains the crystal by up to 1.8%, which is averaged out in the structure that is given."]}, "run_times": {"this_property": ["r²SCAN single point with band energies, 40 runs (16 atoms, 576 k-points, spin-polarised): from 25 s (bands at 84 k-points) to 93 s (bands at 463 k-points) on 16 vCPUs (AMD EPYC), summing to 48 min.", "BoltzTraP2, band interpolation and Boltzmann transport, 4 runs (16 atoms, 16 bands): from 8 s (84 irreducible k-points) to 22 s (1,277 irreducible k-points) on 4 vCPUs (AMD EPYC), summing to 49 s.", "BoltzTraP2, band interpolation and Boltzmann transport, 2 runs (16 atoms, 16 bands): 59 s (3,514 irreducible k-points) and 4.4 min (9,248 irreducible k-points) on 32 vCPUs (AMD EPYC).", "Together these used 16 vCPU-hours."]}}